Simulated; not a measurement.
{"property": "how strain changes a hop's barrier", "host": "monoclinic ZrO2", "formula": "ZrO2", "defect": "F on a site of O paired with a vacancy of O", "symbol": "F_O–v_O", "method": "Plane-wave PAW DFT, in a supercell of 144 sites with one k-point away from Γ, Gaussian smearing of 0.01 eV and no symmetry, at 0 K and without vibrations, dispersion or spin–orbit coupling. The starts are the lowest form and the highest saddle of the lowest path for long-range travel that a search with elastic bands had found in r²SCAN, without strain and with an older build. That path keeps the vacancy within 4.3 Å of the guest. r²SCAN relaxed the atoms to 0.005 eV/Å without strain, and to 0.01 at each strain of the series. The saddle, to twice those forces, came from a minimum-mode search that tested its curvature and order once but not its ends, and was mostly followed by relaxations across that mode and our own Newton steps along it. HSE06, PBEsol and DD-r²SCAN each moved the atoms again, without strain. Each method has its own lattice and elastic constants, and its cutoff's middle is 570 eV in r²SCAN, 510 eV in HSE06, 510 eV in PBEsol and 570 eV in DD-r²SCAN. DD-r²SCAN is a dielectric-dependent global hybrid on r²SCAN, whose 20.6% of exact exchange is the inverse of r²SCAN's optical permittivity. Each relaxed cell was searched for lower electronic states. A strained one starts from the unstrained structure and magnetic order, so another form may come lower under strain. Dipoles come from the stress less the perfect supercell's, averaged over the defect's own symmetry. Charged formation energies have Kumagai and Oba's correction, with r²SCAN's static permittivity and its slope in the strain. Their dipoles take the band edge's own slope, in place of the program's estimated offset. A barrier is a plain difference of energies.", "known_error": "This kind missed its check against measurements. The main methods missed five measured migration volumes, all small, by 93% of their mean size on average. Only one was in a host with a gap, germanium, where r²SCAN has the right sign but over twice the size. No saddle's anisotropy was checked. A migration volume can depend on the supercell's size, mostly in oxides and Ge. In r²SCAN a larger supercell changed 13 of 77 migration volumes by over 10% and 0.5 Å³, with a median of 19% among those. Ten of them were among the 32 in oxides, and two among the five in Ge.", "definitions": "Strain and stress are positive in tension. The conventional cell's a lies along x and its b in the plane of x and y, and tensors are listed as xx, yy, zz, yz, xz and xy. The elastic dipole is minus the formation energy's slope in the strain, with the atoms' chemical potentials fixed. The relaxation volume is that energy's slope in the pressure, where 1 Å³ is 6.24 meV/GPa. It's the crystal's change of volume at a fixed number of sites. An atom's listed neighbours are only its nearest, and may leave out bonds that are over about a tenth longer. So these volumes and the series leave out the new site that a vacancy's atom may take elsewhere, which its formation volume and enthalpy would include. A charged defect's values depend on where its electrons go, and have the Fermi level tied to the valence band's top unless they name the conduction band. Where a strain splits either edge, dipoles and slopes take its mean. The barrier is the saddle's energy over the lowest form's, which needn't lie beside it, and leaves out the defect's formation. The migration dipole is the saddle's less the mean over the lowest form's orientations, and a positive migration volume means that pressure raises the barrier. Under biaxial strain the crystal is a film on the named plane with a free face, and under uniaxial stress a bar along the named direction with free sides, both by linear elasticity.", "notes": ["Another saddle on the path lay within 0.15 eV of this one, and could become the highest under strain.", "Another form lay within 0.15 eV of the lowest, and could fall below it under strain.", "This charge needn't be the stable one at a given Fermi level.", "Without strain, one such path runs only within one plane, or any equivalent one, and the search found none as low that spreads further.", "PBEsol has no value for the saddle, since its spin was shared out differently."], "host_crystal": {"space_group": "P2_1/c", "a_b_c_Å": {"r²SCAN": [5.153, 5.225, 5.33], "HSE06": [5.15, 5.197, 5.323], "PBEsol": [5.128, 5.211, 5.296], "DD-r²SCAN": [5.135, 5.199, 5.305]}, "β_in_r²SCAN_degrees": 99.4, "volume_per_atom_Å3": {"r²SCAN": 11.8, "HSE06": 11.71, "PBEsol": 11.63, "DD-r²SCAN": 11.65}, "bulk_modulus_GPa": {"r²SCAN": 176, "HSE06": 203, "PBEsol": 170, "DD-r²SCAN": 185}, "elastic_constants_in_r²SCAN_GPa": {"C11": 320, "C12": 175, "C13": 88, "C15": 48, "C22": 399, "C23": 166, "C25": -6, "C33": 248, "C35": 9, "C44": 86, "C46": -10, "C55": 89, "C66": 130}, "band_gap_eV": {"r²SCAN": 4.15, "HSE06": 5.3, "PBEsol": 3.59, "DD-r²SCAN": 6.02}, "gap_under_pressure_meV_per_GPa": {"r²SCAN": 0.8, "HSE06": -3.6, "PBEsol": 6.0, "DD-r²SCAN": 1.9}}, "lowest_form": {"charge": 1, "net_spin_μB": 0, "structure_in_r²SCAN": {"point_group_within_0.1_Å": "1", "in_words": "One F has 3 Zr at 2.19 to 2.27 Å and 2 O at 2.49 to 2.56 Å, and lies on a site of O, which in the perfect crystal has 3 neighbours at a mean 2.09 Å. A site of O, which in the perfect crystal has 4 neighbours at a mean 2.21 Å, is empty, with 4 Zr at 2.06 to 2.30 Å from its middle.", "nearest_atoms_Å": ["F -1.64 1.12 0.36", "Zr 0.18 -0.07 0.65", "Zr -2.93 2.71 1.10", "Zr 2.31 -2.64 1.06", "Zr -2.44 0.40 -1.64", "Zr 0.47 -2.17 -1.99", "Zr 2.75 0.47 -1.59", "O -3.90 1.57 -0.57", "O -0.67 -0.63 -1.24"]}, "Bader_charges_and_volumes_in_r²SCAN": "F -0.81 e and 11.7 Å³; the perfect host's O -1.34 e and 12.7 Å³; the perfect host's Zr +2.69 e and 10.0 Å³", "elastic_dipole_eV": {"r²SCAN": [-2.4, 0.6, -1.2, -0.3, 1.3, -2.0], "HSE06": [-1.8, 0.2, 0.7, -0.3, 1.1, -1.9], "PBEsol": [-3.0, 0.7, -2.3, -0.2, 1.6, -2.1], "DD-r²SCAN": [-2.6, 0.3, -1.1, -0.3, 1.3, -2.0]}, "relaxation_volume_Å3": {"r²SCAN": -1.9, "HSE06": -0.4, "PBEsol": -2.9, "DD-r²SCAN": -1.8}, "relaxation_volume_with_the_Fermi_level_at_the_conduction_band_Å3": {"r²SCAN": -1.8, "HSE06": -1.0, "PBEsol": -1.9, "DD-r²SCAN": -1.5}}, "saddle": {"charge": 1, "net_spin_μB": 0, "structure_in_r²SCAN": {"point_group_within_0.1_Å": "1", "in_words": "One F has 3 Zr at 2.16 to 2.27 Å and 1 O at 2.53 Å, and lies on a site of O, which in the perfect crystal has 3 neighbours at a mean 2.09 Å. One O lies between the sites, with 1 Zr at 1.91 Å and 1 Zr at 2.26 Å. A site of O, which in the perfect crystal has 3 neighbours at a mean 2.09 Å, is empty, with 3 Zr at 2.15 to 2.29 Å from its middle. A site of O, which in the perfect crystal has 3 neighbours at a mean 2.09 Å, is empty, with 1 Zr at 1.84 Å, 1 Zr at 2.03 Å and 1 Zr at 2.24 Å from its middle. The largest moments, in μB, are 0.16 on Zr, 0.11 on Zr and -0.10 on Zr.", "nearest_atoms_Å": ["F -0.62 0.24 1.68", "O 0.44 0.02 -0.68", "Zr 1.41 2.06 -0.72", "Zr -1.42 -0.30 -0.38", "Zr 1.26 -0.77 2.00", "Zr 1.62 -3.05 -0.78", "Zr -1.90 1.94 2.40", "Zr -0.98 1.87 -2.98", "O -2.91 0.83 0.76"]}, "Bader_charges_and_volumes_in_r²SCAN": "F -0.82 e and 11.9 Å³; O -1.41 e and 15.5 Å³", "elastic_dipole_eV": {"r²SCAN": [-1.1, -1.7, -2.3, 1.3, 3.5, -5.4], "HSE06": [-0.7, -1.3, -0.9, 1.5, 3.4, -5.6], "DD-r²SCAN": [-1.4, -2.2, -2.7, 1.5, 3.3, -4.8]}, "relaxation_volume_Å3": {"r²SCAN": -2.5, "HSE06": -1.2, "DD-r²SCAN": -2.6}, "relaxation_volume_with_the_Fermi_level_at_the_conduction_band_Å3": {"r²SCAN": -2.4, "HSE06": -1.8, "DD-r²SCAN": -2.3}}, "hop": {"largest_moves_between_its_ends": "O by (0.6, -2.5, 0.9) Å", "barrier_eV": {"r²SCAN": 2.44, "HSE06": 2.65, "DD-r²SCAN": 2.7}, "migration_dipole_eV": {"r²SCAN": [1.2, -2.3, -1.1, 1.3, 2.2, -5.4], "HSE06": [1.0, -1.6, -1.6, 1.5, 2.3, -5.6], "DD-r²SCAN": [1.2, -2.6, -1.6, 1.5, 2.0, -4.8]}, "migration_volume_Å3": {"r²SCAN": -0.7, "HSE06": -0.8, "DD-r²SCAN": -0.8}, "slopes_of_the_barrier": {"meV_per_%_of_biaxial_strain": {"(0 0 1)": {"r²SCAN": 8, "HSE06": 0, "DD-r²SCAN": 3}}, "meV_per_%_of_strain_under_uniaxial_stress": {"[1 0 0]": {"r²SCAN": -10, "HSE06": -7, "DD-r²SCAN": -13}}}, "classical_rates_with_an_assumed_prefactor_of_1e13_per_s": {"at_400_°C": {"log10_of_hops_per_s": {"r²SCAN": -5.3, "HSE06": -6.8, "DD-r²SCAN": -7.2}, "factor_at_1_GPa_of_pressure": {"r²SCAN": 1.1, "HSE06": 1.1, "DD-r²SCAN": 1.1}, "range_of_the_methods_in_decades": 2.0}}}, "agreement_of_the_methods": "Each of the defect's volumes and slopes has 3 to 4 methods. Of the 6 that aren't close to zero, they agree on every sign, and their range is a median 46% of the largest size.", "series_in_r²SCAN": {"hydrostatic_pressure": {"volume_change_%": [-1.5, 0.0, 1.5], "pressure_GPa": [2.44, 0.0, -2.84], "lowest_form": {"mean_distance_from_F_to_its_3_nearest_Zr_Å": [2.213, 2.218, 2.228], "mean_distance_from_an_empty_site_of_O_to_its_neighbours_Å": [2.187, 2.203, 2.219]}, "saddle": {"mean_distance_from_F_to_its_3_nearest_Zr_Å": [2.218, 2.225, 2.235], "mean_distance_from_an_empty_site_of_O_to_its_neighbours_less_any_that_has_left_its_site_Å": [2.117, 2.123, 2.134]}, "barrier_eV": [2.441, 2.439, 2.456]}, "biaxial_strain_on_(0 0 1)": {"strain_%": [-2.0, -1.0, 0.0, 1.0, 2.0], "stress_GPa": [-7.99, -4.03, 0.0, 3.92, 7.67], "volume_change_per_unit_strain": 0.99, "lowest_form": {"mean_distance_from_F_to_its_3_nearest_Zr_Å": [2.205, 2.209, 2.218, 2.228, 2.239], "mean_distance_from_an_empty_site_of_O_to_its_neighbours_Å": [2.188, 2.195, 2.203, 2.212, 2.221]}, "saddle": {"mean_distance_from_F_to_its_3_nearest_Zr_Å": [2.199, 2.213, 2.225, 2.239, 2.257], "mean_distance_from_an_empty_site_of_O_to_its_neighbours_less_any_that_has_left_its_site_Å": [2.076, 2.106, 2.123, 2.139, 2.155]}, "barrier_eV": [2.399, 2.427, 2.439, 2.439, 2.417]}, "uniaxial_stress_along_[1 0 0]": {"strain_%": [-1.0, 0.0, 1.0], "stress_GPa": [-2.08, 0.0, 2.22], "volume_change_per_unit_strain": 0.52, "lowest_form": {"mean_distance_from_F_to_its_3_nearest_Zr_Å": [2.217, 2.218, 2.22], "mean_distance_from_an_empty_site_of_O_to_its_neighbours_Å": [2.199, 2.203, 2.207]}, "saddle": {"mean_distance_from_F_to_its_3_nearest_Zr_Å": [2.225, 2.225, 2.226], "mean_distance_from_an_empty_site_of_O_to_its_neighbours_less_any_that_has_left_its_site_Å": [2.125, 2.123, 2.124]}, "barrier_eV": [2.45, 2.439, 2.43]}}, "run_times": ["r²SCAN relaxation and search for lower states of the perfect supercell, in the DFT code (144 atoms): 147 s on 8 vCPUs (AMD EPYC).", "r²SCAN relaxation and search for lower states, in the DFT code (143 atoms): 718 s on 8 vCPUs (Intel Xeon).", "r²SCAN relaxations and searches for lower states under strain of the perfect supercell, in the DFT code, 3 runs (144 atoms): 333 to 593 s each on 8 vCPUs (AMD EPYC).", "r²SCAN relaxations and searches for lower states under strain, in the DFT code (143 atoms): 5,285 s on 8 vCPUs (Intel Xeon).", "r²SCAN saddle search and search for lower states, in the DFT code (143 atoms): 5,455 s on 8 vCPUs (Intel Xeon).", "r²SCAN saddle searches and searches for lower states under strain, in the DFT code (143 atoms): 35,718 s on 8 vCPUs (Intel Xeon).", "HSE06 relaxation and search for lower states of the perfect supercell, in the DFT code (144 atoms): 37 s on one H200.", "HSE06 relaxation and search for lower states, in the DFT code (143 atoms): 1,811 s on 16 vCPUs (Intel Xeon).", "HSE06 saddle search and search for lower states, in the DFT code (143 atoms): 31,213 s on 16 vCPUs (Intel Xeon).", "PBEsol relaxation and search for lower states of the perfect supercell, in the DFT code (144 atoms): 89 s on 8 vCPUs (AMD EPYC).", "PBEsol relaxation and search for lower states, in the DFT code (143 atoms): 101 s on 8 vCPUs (Intel Xeon).", "PBEsol saddle search and search for lower states, in the DFT code (143 atoms): 1,148 s on 8 vCPUs (Intel Xeon).", "DD-r²SCAN relaxation and search for lower states of the perfect supercell, in the DFT code (144 atoms): 49 s on one H200.", "DD-r²SCAN relaxation and search for lower states, in the DFT code (143 atoms): 51 s on one H100.", "DD-r²SCAN saddle search and search for lower states, in the DFT code (143 atoms): 329 s on one H100."]}